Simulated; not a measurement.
{"formula": "Ba3Bi2ThO9", "space_group": "P-3m1", "property": "Bader charges", "method": {"name": "r²SCAN, with Bader's analysis of the density", "program": "our DFT code", "known_error": "In our tests on over 100 crystals, our DFT code's and VASP's mean charges of an element differed by 0.01 e in the median, and by about 0.3 e at most, in perchlorates, where our DFT code's match a calculation with all the electrons."}, "notes": ["Sites are numbered by element in the order of the structure's list, and are given only where an element's atoms differ by 0.05 e or more.", "A Bader charge is not an oxidation state: in a salt it's usually smaller, and in an alloy it also counts how the atoms share the space.", "Our own script averages the atoms' charges, and gives any maximum of the density on a bond between two like atoms of a non-metal or metalloid to those atoms.", "Electrons between the atoms, as in an electride, count as an atom's unless the density has a maximum there.", "The values leave out spin–orbit coupling."], "caution": "The crystal's structure or ground state is in some doubt; see the notes after the results.", "structure": {"cell": {"a": 6.268, "c": 7.704}, "sites": [["Ba", "1a", 0, 0, 0], ["Ba", "2d", "1/3", "2/3", 0.3135], ["Bi", "2d", "1/3", "2/3", 0.8345], ["Th", "1b", 0, 0, 0.5], ["O", "3e", 0.5, 0, 0], ["O", "6i", 0.1696, 0.8304, 0.671]], "relaxed_in": "r²SCAN", "starting_structure": "a calculated one from the Alexandria database"}, "values": {"mean_charges_e": {"Ba": 1.61, "Bi": 2.21, "Th": 2.67, "O": -1.33}, "charges_of_unlike_sites_e": {"O1": -1.29, "O2": -1.35}, "mean_basin_volumes_Å3": {"Ba": 25.5, "Bi": 14.3, "Th": 17.1, "O": 15.6}}, "ground_state": {"method": "r²SCAN", "program": "our DFT code", "energy_above_hull_meV_per_atom": 55, "magnetic_order": "none"}, "notes_on_the_results": {"notes": ["The remaining notes are on the crystal's structure and ground state.", "The ground state's bands, in r²SCAN, touch or overlap only slightly, and that functional can close a real gap."]}, "run_times": {"this_property": ["Our DFT code, r²SCAN single point with Bader charges (15 atoms, 448 k-points): 11 s on 16 vCPUs (Intel Xeon)."]}}